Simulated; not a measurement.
{"formula": "ThS3", "space_group": "Cmcm", "property": "band gap", "method": {"name": "HSE06, without phonons or spin–orbit coupling, but for the values that name the coupling", "program": "dft", "known_error": "In our tests on 150 semiconductors to which it gave 1 to 4 eV, HSE06 missed the measured gap by 0.3 eV on average, and was up to about 1 eV too narrow in ionic ones."}, "notes": ["The change that spin–orbit coupling makes to the gap is from HSE06 made self-consistent with it.", "Coordinates of k are in the reciprocal axes of the conventional cell."], "caution": "The crystal's structure or ground state is in some doubt; see the notes after the results.", "structure": {"cell": {"a": 5.46, "b": 18.671, "c": 4.149}, "sites": [["Th", "4c", 0, 0.1721, 0.25], ["S", "4c", 0, 0.722, 0.25], ["S", "8g", 0.192, 0.9149, 0.25]], "relaxed_in": "r²SCAN+rVV10", "starting_structure": "a calculated one from the Alexandria database"}, "values": {"band_gap_eV": 2.61, "gap_type": "indirect", "valence_top_at": "zone-boundary point k = (0, 1, 0)", "conduction_bottom_at": "Γ", "least_direct_gap_eV": 2.66, "least_direct_gap_at": "Γ", "band_gap_with_spin_orbit_eV": 2.62, "least_direct_gap_with_spin_orbit_eV": 2.67}, "ground_state": {"method": "r²SCAN+rVV10", "program": "dft", "energy_above_hull_meV_per_atom": 52, "band_gap_eV": 1.94, "band_gap_with_spin_orbit_eV": 1.94, "magnetic_order": "none"}, "notes_on_the_results": {"notes": ["The remaining notes are on the crystal's structure and ground state.", "Another structure of this formula, one built by analogy with a form of US₃, in space group P2_1/m, lies 10 meV per atom below the crystal."]}, "run_times": {"this_property": ["HSE06 single point with band energies, 2 runs (8 atoms): 13 s (18 k-points, bands at 2 k-points) and 17 s (60 k-points, bands at 3 k-points) on 16 vCPUs (Intel Xeon).", "HSE06+SOC single point with band energies (8 atoms, 18 k-points, bands at 2 k-points): 29 s on 16 vCPUs (AMD EPYC).", "Together these used 16 vCPU-minutes."]}}